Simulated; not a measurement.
{"formula": "CsNiAsO4", "space_group": "R-3", "property": "magnetic ordering temperature, exchange couplings and magnons", "method": {"name": "r²SCAN+U (U = 2.4 eV on Ni) fit to collinear orders' energies, with a classical Monte Carlo", "program": "The DFT code and UppASD 6.0.2", "known_error": "On oxides and fluorides with a U it was mostly too low, and came within a quarter of the measured ordering temperature for 7 of 9 in our first test but only 1 of 11 in a second, where it gave 0.1 to 2 times the measured one, and it was far too high for a ferromagnetic iodide."}, "notes": ["The couplings are from the energies of collinear orders, with the relaxed crystal held. 11 runs were made, in cells of up to 28 atoms. The k-meshes have 24 to 49 points.", "The Curie–Weiss temperature is much rougher than an ordering temperature, and can have the wrong sign where couplings compete.", "A coupling's neighbours are the number of such pairs that an atom of its first site has, on average.", "With the same couplings, quantum spins S would have mean-field and Curie–Weiss temperatures (S + 1)/S times as large as these classical ones.", "With a U the couplings and magnons may still be too strong. Classical spins order too low, which can hide that in the temperature.", "The remaining notes are on the crystal's structure and ground state.", "In our tests on oxides of divalent Mn or Ni, the gap in r²SCAN with a U was mostly too narrow, by up to 1.8 eV.", "r²SCAN+U can choose the wrong magnetic order, or give one to a crystal that really has none."], "caution": "Some of these results are doubtful; see the notes after them.", "structure": {"cell": {"a": 5.058, "c": 31.317}, "sites": [["Cs", "6c", 0, 0, 0.2105], ["Ni", "6c", 0, 0, 0.3343], ["As", "6c", 0, 0, 0.0545], ["O", "6c", 0, 0, 0.108], ["O", "18f", 0.0087, 0.3461, 0.6291]], "relaxed_in": "r²SCAN+U (U = 2.4 eV on Ni)", "starting_structure": "a calculated one from the Open Quantum Materials Database"}, "values": {"neel_temperature_K": 13, "mean_field_temperature_K": 29, "curie_weiss_temperature_K": -8.0, "model_keeps_the_order": true, "magnon_bandwidth_meV": 9.7, "fastest_magnon_speed_km_per_s": 3.9, "mean_spins_with_what_they_induce_μB": {"Ni": 2.0}, "chief_couplings": [{"pair": "Ni–Ni", "distance_Å": 2.92, "neighbours": 3, "spins": "33% opposed", "J_meV": 1.23}, {"pair": "Ni–Ni", "distance_Å": 5.06, "neighbours": 6, "spins": "67% opposed", "J_meV": 0.16}, {"pair": "Ni–Ni", "distance_Å": 5.84, "neighbours": 3, "spins": "opposed", "J_meV": -2.23}]}, "ground_state": {"method": "r²SCAN+U", "program": "dft", "energy_above_hull_meV_per_atom": 0, "magnetic_order": "antiferromagnetic"}, "notes_on_the_results": {"notes": ["They are fitted to E = −Σ J e·e over pairs of unit vectors, so a positive J favours parallel spins. There are 4 couplings, out to 10.4 Å, which take in those of longer bonds. Of the couplings, 1 is too small to tell from none, and taken as none. The fit misses the energies by 0.00 meV per spin, where those energies span 7.9 meV per spin.", "All of one atom's couplings add up to: Ni +7.60 meV. In such a sum each counts as positive where it favours this order. In the model, parallel spins lie 4.8 meV per spin above this order, with the structure held.", "In the model this order is stable against every small turn, so no spiral, canting or other order lies lower.", "In one direction its order has next to no stiffness, since its layers or chains are hardly coupled or since couplings cancel, and a lone layer or chain of such spins never quite orders. So the Monte Carlo's figure is only an estimate: the temperature at which the order spreads across the finite sample that was simulated, or across one of its layers. Whether and where the real crystal orders would depend on its anisotropy and on quantum fluctuations, which are left out.", "The magnons are from linear spin-wave theory without anisotropy. The long waves' speed in the slowest direction couldn't be settled."]}, "run_times": {"this_property": ["r²SCAN+U single point, 6 runs (28 atoms, 24 k-points, spin-polarised): 16 to 26 s each on 16 vCPUs (Intel Xeon), summing to 2.1 min.", "r²SCAN+U single point, 5 runs (spin-polarised): from 14 s (14 atoms, 49 k-points) to 34 s (28 atoms, 25 k-points) on 4 vCPUs (Intel Xeon), summing to 2.1 min.", "UppASD, classical Heisenberg Monte Carlo temperature scan with the model's ground state and spin waves (4 spins and 24 couplings per cell, supercells of some thousands of spins): 21 s on 16 vCPUs (Intel Xeon).", "Together these used 48 vCPU-minutes."]}}